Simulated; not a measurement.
{"formula": "La6FeAu2", "space_group": "P2_1/c", "property": "relaxed structure and formation energy", "method": {"name": "r²SCAN", "program": "our DFT code", "known_error": "On alloys and other crystals with few anions or none in our tests, it missed measured formation enthalpies by 0.05 eV per atom and volumes by 1.5% on average. Its competing phases and elements may have used any of our builds. Put on one zero, their energies agreed within 0.13 meV per atom in nine of ten, but about one magnetic run in fifty ended in another state."}, "notes": ["A learned potential took the relaxation's first steps, and DFT finished it. No distortion of lower symmetry was looked for, except any that an order of spins or orbitals brings, so the crystal may be unstable against one.", "The values with spin–orbit coupling rest on a further run, with no atom moved. All the others leave it out. In our tests on six compounds, our DFT code and VASP differed by 0.01 eV per atom on average in the coupling's effect on the formation energy.", "The hull is built from a list of measured and predicted phases of these elements, in the same method. Most of those were relaxed by a learned potential and then loosely by DFT, which in a few left the potential's cell as it was.", "In our tests the cohesive energies of 22 transition metals missed by 0.4 eV per atom on average, and a compound carries its elements' errors in proportion.", "The states at the Fermi level are averaged over about 0.1 eV.", "A label such as La1 counts that element's sites, in the structure's order.", "The formation energy is relative to double hcp La, ferromagnetic bcc Fe and fcc Au.", "Our list of phases has no other structure of this formula, so none was compared.", "r²SCAN puts the magnetic metals Cr, Fe and Co too low in energy beside many of their compounds, so one that has been made can seem unstable, most of all where that element is among its competing phases. In our tests, the formation energies of CoSb, Co₂P, Zr₂Co, HfCo₂, FeGe, FeSi and Cr₃Si lay about 0.1 to 0.2 eV per atom above measured ones, but those of Pt's alloys with Cr or Fe (CrPt₃, FePt, FePt₃ and Fe₃Pt) lay about as far below."], "structure": {"cell": {"a": 7.111, "b": 7.515, "c": 12.356, "beta": 121.66}, "sites": [["La", "4e", 0.1239, 0.028, 0.2491], ["La", "4e", 0.2489, 0.6977, 0.0649], ["La", "4e", 0.3459, 0.1884, 0.0531], ["Fe", "2a", 0, 0, 0], ["Au", "4e", 0.3092, 0.0911, 0.7661]], "relaxed_in": "r²SCAN", "before_relaxation": {"source": "a calculated one from the Alexandria database", "space_group": "P2_1/c", "cell": {"a": 7.098, "b": 7.564, "c": 12.315, "beta": 121.33}, "sites": [["La", "4e", 0.1218, 0.0287, 0.2495], ["La", "4e", 0.2404, 0.6964, 0.0634], ["La", "4e", 0.355, 0.1899, 0.0544], ["Fe", "2a", 0, 0, 0], ["Au", "4e", 0.3135, 0.0955, 0.7666]]}}, "values": {"formation_energy_eV_per_atom": -0.321, "energy_above_hull_meV_per_atom": 100, "cohesive_energy_eV_per_atom": 4.22, "band_gap_eV": 0.0, "states_at_fermi_level_per_eV_per_atom": 1.03, "unenhanced_sommerfeld_coefficient_mJ_per_K2_per_mol_of_atoms": 2.43, "density_g_per_cm3": 7.58, "volume_Å3_per_atom": 31.22, "magnetic_order": "none", "formation_energy_with_spin_orbit_eV_per_atom": -0.335, "band_gap_with_spin_orbit_eV": 0.0, "states_at_fermi_level_with_spin_orbit_per_eV_per_atom": 1.02, "dimensions_of_bonding": 3, "is_polar": false, "nearest_neighbours_Å": {"La–Fe": 2.61, "La–Au": 3.11}, "neighbours": {"La1": "1 Fe at 2.73 Å, 2 Au at 3.11 and 3.12 Å and 7 La at 3.72 to 4.00 Å", "La2": "1 Fe at 2.73 Å, 3 Au (1 at 3.14, 1 at 3.15 and 1 at 4.01 Å) and 9 La at 3.77 to 4.04 Å", "La3": "1 Fe at 2.61 Å, 3 Au (1 at 3.11, 1 at 3.23 and 1 at 3.49 Å) and 10 La at 3.72 to 4.19 Å", "Fe": "6 La (2 at 2.61 and 4 at 2.73 Å) [octahedron]", "Au": "8 La (7 at 3.11 to 3.49 and 1 at 4.01 Å)"}, "lowest_mixture_of_other_formulas": [{"formula": "La2Au", "space_group": "Pnma", "share_of_atoms": 0.667, "formation_energy_eV_per_atom": -0.632, "structure_is_from": "the Materials Project"}, {"formula": "La", "share_of_atoms": 0.222}, {"formula": "Fe", "share_of_atoms": 0.111}], "energy_above_that_mixture_meV_per_atom": 100}, "notes_on_the_results": {"notes": ["No lower state came from starting with parallel or opposed spins."]}, "run_times": {"relaxation_and_ground_state": ["The learned potential PET-OMat, first guess at the structure, which DFT may not use (18 atoms): 12 s on 4 vCPUs (AMD EPYC).", "Our DFT code, r²SCAN single point (18 atoms, 24 k-points, spin-polarised): 2.3 min on 4 vCPUs (Intel Xeon).", "Our DFT code, r²SCAN single point, 34 runs: from 9 s (18 atoms, 72 k-points, light settings) to 7.9 min (36 atoms, 36 k-points, spin-polarised, light settings) on 16 vCPUs, summing to 48 min.", "Our DFT code, r²SCAN relaxation, 3 runs (18 atoms): from 30 s (72 k-points, 6 steps) to 4.3 min (60 k-points, spin-polarised, 15 steps) on 16 vCPUs (AMD EPYC), summing to 8.2 min.", "Our DFT code, r²SCAN single point with band energies (18 atoms, 90 k-points, bands at 159 k-points): 33 s on 16 vCPUs (AMD EPYC).", "Our DFT code, r²SCAN single point with density of states (18 atoms, 36 k-points, 288-point k-mesh for the density of states): 64 s on 16 vCPUs (Intel Xeon).", "Our DFT code, r²SCAN+SOC single point with density of states (18 atoms, 36 k-points, 288-point k-mesh for the density of states): 3.2 min on 16 vCPUs (Intel Xeon).", "Together these used 16 vCPU-hours."]}}